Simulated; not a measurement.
{"material": "amorphous Si₀.₉Sn₀.₁O₂ on monolayer MoSe₂", "family": "amorphous insulators on monolayer channels", "design": {"channel": "MoSe2", "host": "Si", "guest": "Sn", "share": 0.1, "nitrogen": 0}, "what": "one cell of amorphous Si₀.₉Sn₀.₁O₂", "formula": "Sn4O78Si35", "method": "Quenched from the melt with the learned potential PET-MAD, which also gave the vibrations, and relaxed with its cell in r²SCAN (our DFT code). The gap with vibrations is from one snapshot, so its difference from the gap at rest is noisy. A gap is at Γ. It passes over one filled level for every 20 anions, and up to as many empty ones that are spread over fewer than ten atoms. The optical permittivity is from r²SCAN in VASP.", "check_against_measurements": {"summary": "This method failed its check, against 20 barriers for holes by photoemission on MoS₂ and WS₂ of one or more layers. A change of insulator was 1.31 eV off (root mean square), where 0.5 was allowed and predicting no change gives 1.28. The values were 1.0 eV off, and the worst, one each of TiO₂ and ZnO, 2.5 eV. Three changes of channel on silica were 0.95 eV off, against 0.57. Six conduction edges by internal photoemission were from 0.4 eV too low to 1.4 eV too high. These figures are from before hydrogen was tethered to the anions in the melt. The channel's gap, which the barrier for electrons subtracts, is unchecked, as are the density, the permittivity and the bonds.", "properties": {}}, "caveats": ["By our own rule, a cell is partly crystallised if its cations' strongest Bragg peak is over half a perfect crystal's. Glassy ones have 0.15 to 0.4 of it, and some lie between.", "The hybrid's gaps of these glasses can miss those of real films by about 2 eV either way. Silica's is 9.9 eV against a measured 8.9 (Afanas'ev and Stesmans, 2000)."], "quench_ps": 13.8, "partly_crystallised": false, "density_g_cm3": 2.439, "optical_permittivity_zz": 2.15, "gap_ev": {"r2scan": 4.395, "hse06": 5.636, "dielectric_dependent_pbe0": 8.724, "dielectric_dependent_pbe0_with_vibrations": 8.361}, "cations": {"Si": {"anions_around": 4.0, "median_bond_angstrom": 1.623}, "Sn": {"anions_around": 4.25, "median_bond_angstrom": 1.951}}, "largest_force_left_ev_angstrom": 0.041, "structure_from_learned_potential": {"lattice_angstrom": [[12.25, 0.0, 0.0], [0.0, 12.25, 0.0], [0.0, 0.0, 12.25]], "sites_fractional": [["Si", 0.2333, 0.2346, 0.3393], ["O", 0.6656, 0.0023, 0.757], ["Si", 0.2332, 0.2117, 0.9549], ["O", 0.783, 0.9103, 0.1276], ["O", 0.0691, 0.8158, 0.2619], ["O", 0.548, 0.6312, 0.7233], ["O", 0.636, 0.537, 0.0613], ["Si", 0.0317, 0.3198, 0.8668], ["O", 0.3445, 0.9038, 0.4289], ["Si", 0.4037, 0.8642, 0.859], ["O", 0.6721, 0.6253, 0.4268], ["O", 0.6271, 0.0265, 0.2021], ["O", 0.5734, 0.1883, 0.9316], ["O", 0.0022, 0.4457, 0.8522], ["Sn", 0.5418, 0.0677, 0.8333], ["O", 0.6278, 0.164, 0.3682], ["O", 0.1724, 0.1639, 0.0623], ["O", 0.4358, 0.5454, 0.8827], ["O", 0.0508, 0.7488, 0.6479], ["O", 0.4425, 0.7519, 0.5723], ["O", 0.0687, 0.164, 0.552], ["O", 0.1415, 0.3729, 0.5429], ["O", 0.2303, 0.5237, 0.407], ["O", 0.5926, 0.1248, 0.5782], ["O", 0.7672, 0.4626, 0.5657], ["Si", 0.9421, 0.5513, 0.9034], ["Sn", 0.1442, 0.0166, 0.1123], ["O", 0.1046, 0.9986, 0.7593], ["Si", 0.3741, 0.6293, 0.9635], ["Si", 0.0692, 0.7954, 0.5248], ["Sn", 0.4024, 0.2945, 0.1343], ["O", 0.5226, 0.2065, 0.1836], ["Si", 0.4674, 0.4125, 0.5896], ["O", 0.7495, 0.0261, 0.4987], ["O", 0.0547, 0.6166, 0.3261], ["O", 0.5544, 0.468, 0.507], ["Si", 0.7462, 0.0394, 0.1476], ["Si", 0.1354, 0.6707, 0.9739], ["O", 0.4485, 0.0544, 0.3172], ["O", 0.9559, 0.2504, 0.9555], ["O", 0.9311, 0.642, 0.8062], ["Si", 0.3555, 0.0353, 0.4085], ["Si", 0.6871, 0.1419, 0.483], ["O", 0.5664, 0.6023, 0.2471], ["Si", 0.8116, 0.3609, 0.4862], ["O", 0.4636, 0.9623, 0.9249], ["O", 0.134, 0.9545, 0.9657], ["O", 0.4842, 0.837, 0.7582], ["Si", 0.7048, 0.4693, 0.972], ["O", 0.2457, 0.5972, 0.9634], ["Si", 0.184, 0.7909, 0.1996], ["O", 0.6829, 0.7858, 0.2776], ["O", 0.9557, 0.068, 0.4149], ["Si", 0.9734, 0.9807, 0.7576], ["Si", 0.7987, 0.8299, 0.2351], ["Si", 0.6058, 0.6932, 0.332], ["Si", 0.1789, 0.6388, 0.3728], ["Si", 0.0103, 0.7442, 0.7741], ["Si", 0.4536, 0.8348, 0.468], ["O", 0.4976, 0.7566, 0.3714], ["O", 0.7689, 0.2125, 0.8518], ["Si", 0.1954, 0.9924, 0.8547], ["Si", 0.5326, 0.7496, 0.6707], ["Si", 0.6776, 0.5002, 0.4694], ["O", 0.3453, 0.4601, 0.5711], ["O", 0.0871, 0.9292, 0.521], ["O", 0.5385, 0.93, 0.499], ["O", 0.4334, 0.6218, 0.0805], ["O", 0.3855, 0.7554, 0.9287], ["O", 0.7619, 0.2429, 0.5183], ["O", 0.8783, 0.7218, 0.2375], ["O", 0.8279, 0.0973, 0.2354], ["O", 0.6533, 0.7908, 0.6351], ["O", 0.1052, 0.2607, 0.3635], ["O", 0.9426, 0.8569, 0.7903], ["O", 0.7054, 0.3413, 0.0101], ["O", 0.2534, 0.1105, 0.8719], ["Si", 0.8972, 0.1858, 0.8518], ["O", 0.3809, 0.0945, 0.5234], ["O", 0.3469, 0.2705, 0.988], ["Sn", 0.6579, 0.9486, 0.6058], ["O", 0.7387, 0.4132, 0.3836], ["O", 0.4999, 0.4263, 0.7157], ["O", 0.8663, 0.9091, 0.3167], ["O", 0.4415, 0.1282, 0.7252], ["O", 0.976, 0.2509, 0.7635], ["O", 0.4625, 0.284, 0.5688], ["O", 0.0261, 0.5986, 0.995], ["O", 0.2872, 0.9069, 0.815], ["O", 0.1136, 0.7357, 0.8589], ["O", 0.914, 0.0563, 0.8474], ["O", 0.9655, 0.765, 0.4459], ["O", 0.2722, 0.2668, 0.2191], ["O", 0.9352, 0.0158, 0.6351], ["O", 0.8274, 0.5175, 0.9587], ["Si", 0.0598, 0.2817, 0.4879], ["Si", 0.9237, 0.0269, 0.2949], ["O", 0.7439, 0.1195, 0.0423], ["O", 0.1714, 0.7257, 0.4742], ["O", 0.4718, 0.4312, 0.1616], ["O", 0.941, 0.3403, 0.4798], ["Si", 0.5329, 0.5233, 0.7966], ["O", 0.2467, 0.6992, 0.2735], ["Si", 0.0145, 0.0428, 0.5305], ["Si", 0.5549, 0.1134, 0.2696], ["Si", 0.6974, 0.2176, 0.9643], ["Si", 0.5269, 0.5466, 0.1361], ["O", 0.159, 0.3031, 0.8926], ["O", 0.2501, 0.1032, 0.3617], ["O", 0.302, 0.3167, 0.4186], ["O", 0.0254, 0.0326, 0.2127], ["Si", 0.4648, 0.1583, 0.6003], ["O", 0.6437, 0.4859, 0.8562], ["O", 0.1552, 0.747, 0.0785], ["Si", 0.9842, 0.7297, 0.3179], ["Si", 0.2528, 0.4199, 0.4864], ["O", 0.2413, 0.9097, 0.1835]]}, "structure_after_r2scan": {"lattice_angstrom": [[12.29, 0.009, -0.052], [0.009, 12.161, 0.466], [-0.052, 0.466, 12.346]], "sites_fractional": [["Si", 0.2322, 0.2482, 0.3374], ["O", 0.6698, 0.9836, 0.7497], ["Si", 0.247, 0.2194, 0.9589], ["O", 0.7838, 0.9145, 0.1315], ["O", 0.0668, 0.8152, 0.255], ["O", 0.5031, 0.627, 0.7298], ["O", 0.6385, 0.5268, 0.0662], ["Si", 0.0373, 0.3185, 0.8714], ["O", 0.3456, 0.9105, 0.4156], ["Si", 0.3958, 0.8587, 0.849], ["O", 0.6645, 0.6242, 0.4318], ["O", 0.6284, 0.0329, 0.2022], ["O", 0.5786, 0.1777, 0.9074], ["O", 0.0008, 0.4441, 0.8677], ["Sn", 0.5522, 0.0488, 0.8276], ["O", 0.6367, 0.1652, 0.3625], ["O", 0.1987, 0.1673, 0.0735], ["O", 0.4262, 0.5215, 0.9014], ["O", 0.059, 0.7504, 0.6519], ["O", 0.4297, 0.7477, 0.5594], ["O", 0.07, 0.1635, 0.5425], ["O", 0.1359, 0.3722, 0.5397], ["O", 0.2414, 0.5273, 0.417], ["O", 0.5901, 0.1107, 0.5692], ["O", 0.7678, 0.4521, 0.5676], ["Si", 0.942, 0.5499, 0.9117], ["Sn", 0.1407, 0.0231, 0.1125], ["O", 0.1073, 0.0221, 0.7605], ["Si", 0.3719, 0.6184, 0.967], ["Si", 0.0757, 0.7965, 0.5261], ["Sn", 0.4046, 0.3067, 0.1359], ["O", 0.5322, 0.2193, 0.1736], ["Si", 0.4657, 0.4028, 0.6066], ["O", 0.7506, 0.0164, 0.5007], ["O", 0.0581, 0.6172, 0.3415], ["O", 0.5515, 0.4679, 0.5262], ["Si", 0.7459, 0.043, 0.1445], ["Si", 0.1362, 0.6631, 0.9838], ["O", 0.4497, 0.0733, 0.3129], ["O", 0.9661, 0.2314, 0.9537], ["O", 0.936, 0.6446, 0.811], ["Si", 0.356, 0.0441, 0.4011], ["Si", 0.6896, 0.1346, 0.4805], ["O", 0.5774, 0.6108, 0.2417], ["Si", 0.8067, 0.3566, 0.4861], ["O", 0.474, 0.9363, 0.9175], ["O", 0.1209, 0.974, 0.9669], ["O", 0.4576, 0.8437, 0.7353], ["Si", 0.7004, 0.47, 0.9706], ["O", 0.2451, 0.5861, 0.987], ["Si", 0.1817, 0.7902, 0.1958], ["O", 0.683, 0.7941, 0.2868], ["O", 0.9526, 0.0735, 0.4093], ["Si", 0.98, 0.9872, 0.7537], ["Si", 0.7998, 0.8335, 0.2436], ["Si", 0.6033, 0.6957, 0.3312], ["Si", 0.1833, 0.6415, 0.3816], ["Si", 0.0204, 0.7443, 0.7777], ["Si", 0.4511, 0.8332, 0.4539], ["O", 0.4913, 0.7552, 0.3615], ["O", 0.7771, 0.2251, 0.8435], ["Si", 0.1939, 0.0084, 0.8603], ["Si", 0.5073, 0.7457, 0.6666], ["Si", 0.6715, 0.4966, 0.4782], ["O", 0.3411, 0.4424, 0.5855], ["O", 0.0921, 0.9315, 0.5146], ["O", 0.543, 0.9205, 0.4839], ["O", 0.4453, 0.6314, 0.0739], ["O", 0.3755, 0.7376, 0.9033], ["O", 0.7619, 0.2338, 0.5198], ["O", 0.8763, 0.7227, 0.2529], ["O", 0.8283, 0.103, 0.2256], ["O", 0.6341, 0.7757, 0.6427], ["O", 0.1048, 0.2763, 0.3575], ["O", 0.9603, 0.8599, 0.7941], ["O", 0.6948, 0.3365, 0.9966], ["O", 0.2621, 0.1203, 0.8791], ["Si", 0.9028, 0.1878, 0.8455], ["O", 0.3811, 0.0931, 0.5167], ["O", 0.3589, 0.2814, 0.9886], ["Sn", 0.6517, 0.9338, 0.6019], ["O", 0.7242, 0.4141, 0.3898], ["O", 0.4946, 0.4145, 0.7327], ["O", 0.8689, 0.9124, 0.3186], ["O", 0.4429, 0.0992, 0.7196], ["O", 0.984, 0.2634, 0.7636], ["O", 0.47, 0.2763, 0.5817], ["O", 0.024, 0.5936, 0.004], ["O", 0.279, 0.9161, 0.8293], ["O", 0.1225, 0.7272, 0.8632], ["O", 0.9081, 0.0587, 0.8313], ["O", 0.9718, 0.7669, 0.4498], ["O", 0.2736, 0.2961, 0.2209], ["O", 0.9414, 0.0118, 0.6284], ["O", 0.824, 0.5158, 0.9599], ["Si", 0.0569, 0.2864, 0.48], ["Si", 0.9235, 0.033, 0.2918], ["O", 0.7433, 0.1176, 0.0313], ["O", 0.1766, 0.7274, 0.4777], ["O", 0.4673, 0.4416, 0.1766], ["O", 0.9358, 0.3407, 0.4707], ["Si", 0.5159, 0.5158, 0.8066], ["O", 0.2468, 0.7016, 0.2773], ["Si", 0.0167, 0.0432, 0.5227], ["Si", 0.5617, 0.1225, 0.2651], ["Si", 0.6967, 0.2169, 0.948], ["Si", 0.5333, 0.5512, 0.139], ["O", 0.1652, 0.3088, 0.8963], ["O", 0.2495, 0.1139, 0.3545], ["O", 0.3003, 0.3149, 0.4261], ["O", 0.0279, 0.0419, 0.2147], ["Si", 0.465, 0.1459, 0.5975], ["O", 0.6367, 0.5028, 0.8576], ["O", 0.1534, 0.7443, 0.0794], ["Si", 0.9865, 0.7305, 0.3256], ["Si", 0.2537, 0.4145, 0.4936], ["O", 0.24, 0.9093, 0.1752]]}, "run_times": ["r²SCAN and HSE06 on the channel in our DFT code, 2 runs (3 to 12 atoms): 10 to 58 s each on 16 vCPUs (AMD EPYC).", "melt, quench and vibrations of the glass with PET-MAD, 6 runs (117 atoms): 1,488 to 1,783 s each on 4 vCPUs (Intel Xeon).", "r²SCAN relaxation of the glass in our DFT code, 6 runs (117 atoms): 205 to 580 s each on 16 vCPUs (AMD EPYC, Intel Xeon).", "levels of the glass in our DFT code, once with HSE06 and twice with dielectric-dependent PBE0, 6 runs (117 atoms): 222 to 464 s each on 16 vCPUs (AMD EPYC).", "melt and quench of the film with PET-MAD, 16 runs (150 atoms): 1,483 to 2,950 s each on 4 vCPUs (AMD EPYC, Intel Xeon).", "relaxation of the sheet on the film with PET-MAD and D3, 16 runs (186 atoms): 388 to 868 s each on 4 vCPUs (AMD EPYC, Intel Xeon).", "r²SCAN+rVV10 relaxation of the stack in our DFT code, 16 runs (186 atoms): 90 to 1,015 s each on 16 vCPUs (AMD EPYC, Intel Xeon)."]}